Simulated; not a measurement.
{"formula": "MgHg3S4", "space_group": "P-43m", "property": "point defect", "of": {"defect": "interstitial S"}, "method": {"name": "HSE06 supercell at one k-point, with the atoms held where r²SCAN+rVV10 left them after a search in PBEsol, and corrected for its size", "program": "VASP 6.6.1, with our DFT code for the band gap and the permittivities, and pydefect 0.10.1 for the correction"}, "notes": ["Charges from +4 to −2 were calculated, in a supercell of 48 atoms whose images lie 10.1 Å apart. There, at one mean-value k-point, away from Γ, VASP relaxed 23 defect structures with PBEsol, and then, with r²SCAN+rVV10, the best at each charge that the defect held. A relaxation stops, often at its first step in the second functional, once it is predicted to gain under 4 meV more in the first or 8 meV in the second, and that gain is counted. One that runs out of steps may have up to 50 meV left. The size correction (after Kumagai and Oba) uses a static permittivity of 16.6.", "Only its likeliest places were calculated, so a lower one may have been missed. Only the nearest neighbours are listed, so longer bonds may be left out.", "The remaining notes are on the crystal's structure and ground state.", "Without spin–orbit coupling, a narrow gap in r²SCAN+rVV10 of a compound of Sb, Te, Hg or Tl can be too wide as well as too narrow."], "caution": "Some of these results are doubtful; see the notes after them.", "values": {"host_band_gap_eV": 1.37, "stable_charges": [4, 2, 0], "further_charges_may_be_stable": true, "transition_levels": [{"charges": "+4/+2", "above_valence_band_eV": 0.29, "below_conduction_band_eV": 1.08}, {"charges": "+2/0", "above_valence_band_eV": 0.78, "below_conduction_band_eV": 0.59}]}, "structure": {"cell": {"a": 5.83}, "sites": [["Mg", "1a", 0, 0, 0], ["Hg", "3c", 0, 0.5, 0.5], ["S", "4e", 0.2422, 0.2422, 0.2422]], "relaxed_in": "r²SCAN+rVV10", "starting_structure": "a calculated one from the Alexandria database"}, "ground_state": {"method": "r²SCAN+rVV10", "program": "our DFT code", "energy_above_hull_meV_per_atom": 54, "magnetic_order": "none"}, "notes_on_the_results": {"notes": ["VASP then ran HSE06 on five of the defect's structures and on the perfect cell, with the atoms held. Those are the states that were stable in r²SCAN or might become so, and the hybrid hasn't tested any other charge. The valence-band top is the perfect cell's highest level, moved by r²SCAN's step from its k-point to the true top, and the gap of 1.4 eV is HSE06's by our DFT code. These values leave out spin–orbit coupling, which narrows the ground state's gap by 0.03 eV.", "As the Fermi level rises through the gap, the defect's charge goes from +4 to +2, then 0. (+4/+2) lies 0.29 eV above the valence-band top and 1.08 eV below the conduction-band bottom. It takes more than one electron at once (negative U), and there the charge +3 lies 0.15 eV higher. (+2/0) lies 0.78 eV above the valence-band top and 0.59 eV below the conduction-band bottom. It takes more than one electron at once (negative U), and there the charge +1 lies 0.18 eV higher. No negative state was found to be stable in the gap.", "Counting from the valence-band top, the study from r²SCAN+rVV10's energies, in the same gap, has (+4/+2) at 0.20 eV; (+2/0) at 0.70 eV.", "At a charge of 0, it has 1 S at 2.09 Å, 1 Mg at 2.48 Å and 1 Hg at 2.52 Å, and one S atom has moved 1.0 Å away from it. At a charge of +2, it has 2 S at 2.06 to 2.09 Å, and one Hg atom has moved 1.3 Å away from it. At a charge of +4, it has 3 S at 2.02 to 2.08 Å, and 2 Hg atoms have moved 1.1 Å away from it.", "That near the valence-band top, and at so high a charge, (+4/+2) may not lie in the gap at all, given the error of the correction for the cell's size. The search stops at a charge of +4, though the defect has more electrons to lose. So a level may be missing where the Fermi level is low."], "on_the_method": {"known_error": "This sort of defect wasn't checked systematically, but donors' levels deeper than 0.1 eV were 0.3 eV from measured ones on average, and anion vacancies' 0.5 eV."}}, "run_times": {"this_property": ["Our DFT code, r²SCAN single point, 2 runs (8 atoms): 7 s (54 k-points) and 13 s (256 k-points) on 4 vCPUs (Intel Xeon).", "Our DFT code, r²SCAN single point with band energies, 2 runs (8 atoms, 108 k-points): 5 s (bands at 3 k-points) and 9 s (bands at 51 k-points) on 4 vCPUs.", "Our DFT code, HSE06 single point (8 atoms, 5×5×5 k-mesh): 22 s on 16 vCPUs (AMD EPYC).", "Our DFT code, r²SCAN single point with band energies (8 atoms, 5×5×5 k-mesh, bands at 4 k-points): 6 s on 4 vCPUs (AMD EPYC).", "Our DFT code, r²SCAN DFPT Γ-point phonons, permittivity and Born charges with their ground state (8 atoms, 108 k-points, 9×9×9 k-mesh for the density and further k-points of its own for the field's response): 50 s on 16 vCPUs (AMD EPYC).", "pydefect, finite-size charge corrections, 28 runs: 2 to 3 s each on 4 vCPUs, summing to 67 s.", "Its runs, timed or not, include those on the perfect crystal, and the semilocal search for the defect's structures."]}}